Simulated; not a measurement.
{"formula": "ZrIrAs", "space_group": "Imm2", "property": "band gap", "method": {"name": "HSE06, without phonons or spin–orbit coupling, but for the values that name the coupling", "program": "dft", "known_error": "In our tests HSE06 closed several narrow gaps, of up to 0.3 eV, and an optical one of 0.75 eV. A zero can also be false where the real crystal has a lower symmetry."}, "values": {"band_gap_eV": 0.0, "band_gap_with_spin_orbit_eV": 0.0}, "structure": {"cell": {"a": 4.138, "b": 6.954, "c": 7.245}, "sites": [["Zr", "2a", 0, 0, 0], ["Zr", "2b", 0, 0.5, 0.0736], ["Ir", "4d", 0, 0.2002, 0.3664], ["As", "4d", 0, 0.2577, 0.6969]], "relaxed_in": "r²SCAN", "starting_structure": "a calculated one from the Alexandria database"}, "ground_state": {"method": "r²SCAN", "program": "dft", "energy_above_hull_meV_per_atom": 68, "band_gap_eV": 0.0, "band_gap_with_spin_orbit_eV": 0.0, "magnetic_order": "none"}, "notes_on_the_results": {"notes": ["When HSE06 is made self-consistent with spin–orbit coupling, there is still no gap.", "The remaining notes are on the crystal's structure and ground state.", "The crystal lies 68 meV per atom above another structure of this formula, one from the Materials Project in space group F-43m."]}, "run_times": {"this_property": ["HSE06 single point with band energies (6 atoms, 192 k-points, bands at 4 k-points): 22 s on 16 vCPUs (AMD EPYC).", "r²SCAN+SOC single point with band energies (6 atoms, 256 k-points, with a search for the band edges over many further k-points): 11 s on 16 vCPUs (AMD EPYC).", "HSE06+SOC single point with band energies (6 atoms, 192 k-points, bands at 3 k-points): 3.5 min on 16 vCPUs (AMD EPYC).", "Together these used 65 vCPU-minutes."]}}